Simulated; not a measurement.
{"formula": "Sr2InGaSe5", "space_group": "Cmc2_1", "property": "spin–orbit splittings at the band edges", "method": {"name": "r²SCAN with spin–orbit coupling", "program": "dft", "known_error": "In our tests on 11 semiconductors with no atom heavier than tellurium, r²SCAN's split-off energies were typically 5% under the measured ones (in Carrier and Wei, arXiv:cond-mat/0403409), while its gaps are usually too narrow, and its spin splittings have had only one test against measurement (Sakano et al., arXiv:1205.3005)."}, "notes": ["The bands, and so the gap, were made self-consistent with spin–orbit coupling, with no atom moved.", "Coordinates of k are in the reciprocal axes of the conventional cell.", "The remaining notes are on the crystal's structure and ground state.", "The gap in r²SCAN+rVV10 is typically 20 to 30% too narrow, by our tests."], "caution": "Some of these results are doubtful; see the notes after them.", "values": {"r²SCAN_gap_without_the_coupling_eV": 1.58, "r²SCAN_gap_with_the_coupling_eV": 1.48, "valence_top_at": "Γ", "conduction_bottom_at": "zone-boundary point k = (0, 1, 0)", "valence_spin_splitting_meV": 0, "valence_spin_splitting_coefficient_α_eV_Å": 0.17, "conduction_spin_splitting_meV": 0, "conduction_spin_splitting_coefficient_α_eV_Å": 0.2}, "structure": {"cell": {"a": 4.013, "b": 18.868, "c": 12.443}, "sites": [["Sr", "4a", 0, 0.1136, 0], ["Sr", "4a", 0, 0.1208, 0.3735], ["In", "4a", 0, 0.2213, 0.6537], ["Ga", "4a", 0, 0.4385, 0.2368], ["Se", "4a", 0, 0.0453, 0.627], ["Se", "4a", 0, 0.2835, 0.0059], ["Se", "4a", 0, 0.3155, 0.3011], ["Se", "4a", 0, 0.3581, 0.6839], ["Se", "4a", 0, 0.4974, 0.404]], "relaxed_in": "r²SCAN+rVV10", "starting_structure": "a calculated one from the Alexandria database"}, "ground_state": {"method": "r²SCAN+rVV10", "program": "dft", "energy_above_hull_meV_per_atom": 19, "magnetic_order": "none"}, "notes_on_the_results": {"notes": ["Without the coupling, the valence edge at Γ has three levels within 155 meV. With it, the second pair of levels there lies 74 meV lower than the first, and the third 327 meV lower. The closest fit to one threefold level has a split-off energy of 260 meV. That doesn't count as a value, since without the coupling another level lies only 80 meV beyond them, and may be among those pairs.", "Without the coupling, the conduction edge isn't a threefold level that lies clear of the other bands, so it gets no split-off energy.", "Spins at the valence edge: the band's two branches lie within 1 meV of each other. Near Γ they part by 2αk, with a linear coefficient α of 0.17 eV Å along [1 0 0] and next to nothing across it. The spins keep mostly to one axis, along [0 1 0]. Their component along it makes up 100% of their squared length, with each direction of k weighted by its splitting squared. Rashba's pattern makes up 49% of the spins' squared length, with the same weights.", "Spins at the conduction edge: the band's two branches lie within 1 meV of each other. Near the zone-boundary point k = (0, 1, 0) they part by 2αk, with a linear coefficient α of 0.20 eV Å along [1 0 0] and next to nothing across it. The spins keep mostly to one axis, along [0 1 0]. Their component along it makes up 98% of their squared length, with each direction of k weighted by its splitting squared. Rashba's pattern makes up 62% of the spins' squared length, with the same weights."]}, "run_times": {"this_property": ["r²SCAN single point, 2 runs (18 atoms): 13 s (20 k-points) and 33 s (80 k-points) on 4 vCPUs (AMD EPYC).", "r²SCAN single point with band energies (18 atoms, 20 k-points, bands at 48 k-points): 20 s on 16 vCPUs (AMD EPYC).", "r²SCAN single point with band energies, 2 runs (18 atoms, 20 k-points): 13 s (bands at 9 k-points) and 26 s (bands at 8 k-points) on 4 vCPUs (AMD EPYC).", "r²SCAN+SOC single point with band energies (18 atoms, 20 k-points, with a search for the band edges over many further k-points): 2.2 min on 16 vCPUs (AMD EPYC).", "Together these used 46 vCPU-minutes."]}}